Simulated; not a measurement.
{"formula": "La2TiIr4Si3", "space_group": "P-4m2", "property": "optical response and colour of a metal", "method": {"name": "r²SCAN", "program": "dft", "known_error": "In our tests on 21 metals, its reflectance near 633 nm missed the measured one by 4 percentage points in the median, but by 19 to 28 in copper, TiN and AuAl₂, and in an earlier test by 38 in VN."}, "notes": ["The spectrum is that of independent particles, without local fields or spin–orbit coupling. The free electrons' damping isn't calculated, but taken as 0.1 eV. The transitions between bands are smeared by 0.1 eV, and their lifetimes, which would smooth peaks and dips, are left out.", "A reflectance is a flat surface's at normal incidence, and the colour is that of its mirror reflection in daylight. They and ε are means over polarisations. The film is free-standing and has that mean ε, and the sunlight is AM1.5G. The sphere is far smaller than the wavelength, and a value for a range is a mean over photon energy. The dip is the lowest clear local minimum from 390 to 750 nm, and its place is only rough.", "r²SCAN misplaces the f levels of La, so the transitions from or to them are unreliable.", "The lowest plasmon is taken as the first energy at which ε₁ rises through zero with an ε₂ under 2, or under 5 if that zero is sharp. The strongest peak of energy loss can lie far higher. Over 8 eV ε₁ often grazes zero, so the plasmon can be many eV wide, and another zero could have counted. Its energy hasn't been tested against measurement."], "values": {"unscreened_plasma_energy_of_free_electrons_eV": 2.92, "least_unscreened_plasma_energy_over_polarisations_eV": 1.86, "polarisation_of_plasmon_and_onset": "across c", "lowest_plasmon_eV": 16.26, "interband_onset_eV": null, "reflectance_percent": {"450 nm": 47, "550 nm": 44, "633 nm": 43, "650 nm": 43}, "permittivity_at_633_nm": {"ε1": 11, "ε2": 15}, "dip_in_reflectance": {"wavelength_nm": 650, "reflectance_percent": 43}, "interband_ε2": {"0.5 eV": 45, "0.75 eV": 37, "1 eV": 25, "1.25 eV": 19, "1.5 eV": 16, "2 eV": 15, "3 eV": 17, "5 eV": 10}, "colour_CIELAB": {"L*": 73, "a*": -1, "b*": -3, "C*": 3}, "sunlight_absorbed_by_an_opaque_piece_percent": 51, "daylight_through_a_10_nm_film_percent": 26, "width_of_hyperbolic_range_eV": 0.0, "absorption_of_a_small_sphere_in_water_um2_per_um3": {"400 to 700 nm": 11, "700 to 1350 nm": 5.8}, "mean_interband_ε2_from_800_to_2500_nm": 27}, "structure": {"cell": {"a": 4.152, "c": 10.435}, "sites": [["La", "2g", 0, 0.5, 0.2531], ["Ti", "1a", 0, 0, 0], ["Ir", "1c", 0.5, 0.5, 0.5], ["Ir", "1d", 0, 0, 0.5], ["Ir", "2g", 0, 0.5, 0.8611], ["Si", "1b", 0.5, 0.5, 0], ["Si", "2g", 0, 0.5, 0.6218]], "relaxed_in": "r²SCAN", "starting_structure": "a calculated one from the Alexandria database"}, "ground_state": {"method": "r²SCAN", "program": "dft", "energy_above_hull_meV_per_atom": 0, "magnetic_order": "none"}, "notes_on_the_results": {"notes": ["The free electrons' plasma energy is 2.92 eV (3.3 across c and 1.9 along c). The plasmon is given for light polarised across c, where the crystal conducts best. That polarisation's ε₁ first rises through zero at 0.98 eV, but with an ε₂ of 15 that is too damped to count as a plasmon. The lowest zero that is sharp, or has little loss, is the plasmon at 16.26 eV.", "Up to 8 eV, the mean ε₂ of the transitions between bands has a local peak of 18 at 2.6 eV. For light polarised across c, the ε₂ of the transitions between bands is already over 1 at 0.3 eV, the lowest energy that is looked at, so no onset is given. A clear window, in which it stays under 1 just above the plasmon, is looked for only where the plasmon lies under 5 eV.", "At 633 nm, by axis, ε is 14 + 18i across c and 4.3 + 9.2i along c. Depending on the polarisation, it reflects 47% across c and 35% along c, a contrast of 12 points.", "The absorption of a small sphere of it in water has no strong, clear peak between 0.5 and 5 eV, but rises to 44 μm² per μm³ by 5 eV. The sphere's plasmon needs ε₁ near −3.5 and a small ε₂.", "From 0.98 eV to 1.81 eV, ε₁ is negative for one polarisation and positive for another, and that is the widest of several such stretches. But to count as hyperbolic it has to be larger in size than ε₂ in both, and no such range is 0.05 eV wide. Within that stretch it comes nearest at 1.56 eV, where ε is 13 + 14i across c and −8.3 + 17i along c."]}, "run_times": {"this_property": ["r²SCAN single point with independent-particle optics (10 atoms, 384 k-points, 102 empty bands): 54 min on 4 vCPUs (AMD EPYC)."]}}